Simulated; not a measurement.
{"formula": "Ag2HgSnSe3S", "space_group": "Cm", "property": "Seebeck coefficient against doping and temperature", "of": {"carriers": "electrons"}, "method": {"name": "Boltzmann equation at a constant relaxation time, on r²SCAN's bands with spin–orbit coupling and without rVV10", "program": "The DFT code and BoltzTraP2 26.3.1", "known_error": "In our tests on six undoped semimetals at 300 K, it had the wrong sign in four, and missed the measured coefficients by 9 to 177 μV/K. In later tests with the DFT code on ScAs and WSi₂, whose bands overlap by over 1 eV, it had the right signs, and missed their small coefficients by up to 7 μV/K. In our tests on 18 doped crystals with gaps under 1 eV in r²SCAN, it missed 76 measured coefficients by 24 μV/K in the median, and nine in ten by under 100."}, "notes": ["BoltzTraP2 interpolated the bands from 408 k-points that symmetry leaves distinct, and misses further points near the edges by about 2 meV.", "The undoped values hang on the gap, and the coefficient above all on the assumption that electrons and holes have the same relaxation time.", "Each mass is that of one parabolic band with as many electrons and the same conductivity or Seebeck coefficient. Those are of the electrons alone, and count the undoped crystal's own among them.", "The values without an axis are for grains of all orientations side by side. In so low a symmetry the axes are the conductivity's principal ones, which are found anew at each doping and temperature.", "While one sign of carrier conducts, the coefficient depends on how the relaxation time changes with energy, and not on its length. The second set of values has scattering in proportion to the density of states, which in doped crystals missed measurements by more, nearly always falling short, and sometimes had the wrong sign.", "Doping only moves the Fermi level in the static crystal's bands, which is crude at 10²¹ per cm³. Phonon drag and polarons are left out, and whether the crystal can be so doped or so heated isn't calculated.", "The remaining notes are on the crystal's structure and ground state.", "The ground state's two gaps alone don't show whether spin–orbit coupling has inverted the bands.", "r²SCAN+rVV10 puts Cu's and Ag's filled d levels too high, so such a compound's gap is typically 0.6 to 1.1 eV too narrow, and can close."], "caution": "Some of these results are doubtful; see the notes after them.", "values": {"net_doping_per_cm3": [1e+18, 1e+19, 1e+20, 1e+21], "seebeck_coefficient_microvolt_per_K": {"300 K": [-158, -59, null, null], "600 K": [-104, -108, -50, null], "900 K": [-73, -99, -81, null]}, "seebeck_coefficient_with_scattering_by_density_of_states_microvolt_per_K": {"300 K": [-105, -13, null, null], "600 K": [-93, -40, 4, null], "900 K": [-70, -53, 3, null]}, "seebeck_coefficient_by_axis_microvolt_per_K": {"best conducting": {"300 K": [-156, -58, null, null], "600 K": [-107, -106, -50, null], "900 K": [-78, -100, -82, null]}, "second": {"300 K": [-154, -57, null, null], "600 K": [-96, -104, -51, null], "900 K": [-60, -90, -83, null]}, "third": {"300 K": [-167, -65, null, null], "600 K": [-109, -116, -49, null], "900 K": [-81, -108, -78, null]}}, "conductivity_over_relaxation_time_1e18_per_ohm_m_s": {"300 K": [0.34, 2.2, null, null], "600 K": [0.96, 2.1, 11, null], "900 K": [2.3, 2.8, 10, null]}, "conductivity_over_relaxation_time_by_axis_1e18_per_ohm_m_s": {"best conducting": {"300 K": [0.4, 2.5, null, null], "600 K": [1.1, 2.4, 12, null], "900 K": [2.6, 3.2, 12, null]}, "second": {"300 K": [0.37, 2.3, null, null], "600 K": [1.0, 2.1, 10, null], "900 K": [2.3, 2.8, 10, null]}, "third": {"300 K": [0.25, 1.8, null, null], "600 K": [0.78, 1.8, 10, null], "900 K": [2.0, 2.5, 9.7, null]}}, "undoped_seebeck_coefficient_microvolt_per_K": {"300 K": -173, "600 K": -93, "900 K": -69}, "undoped_seebeck_coefficient_with_scattering_by_density_of_states_microvolt_per_K": {"300 K": -200, "600 K": -100, "900 K": -72}, "undoped_seebeck_coefficient_by_axis_microvolt_per_K": {"best conducting": {"300 K": -173, "600 K": -98, "900 K": -74}, "second": {"300 K": -177, "600 K": -84, "900 K": -56}, "third": {"300 K": -165, "600 K": -96, "900 K": -77}}, "undoped_conductivity_over_relaxation_time_1e18_per_ohm_m_s": {"300 K": 0.11, "600 K": 0.89, "900 K": 2.2}, "undoped_conductivity_over_relaxation_time_by_axis_1e18_per_ohm_m_s": {"best conducting": {"300 K": 0.13, "600 K": 1.0, "900 K": 2.5}, "second": {"300 K": 0.12, "600 K": 0.93, "900 K": 2.3}, "third": {"300 K": 0.081, "600 K": 0.71, "900 K": 1.9}}, "undoped_carriers_of_each_sign_per_cm3": {"300 K": 3e+17, "600 K": 3.3e+18, "900 K": 1.1e+19}, "fermi_level_above_the_conduction_band_bottom_eV": {"300 K": [0.03, 0.17, null, null], "600 K": [0.07, 0.16, 0.49, null], "900 K": [0.13, 0.17, 0.47, null]}, "conductivity_mass_in_electron_masses": {"300 K": [0.088, 0.13, null, null], "600 K": [0.12, 0.14, 0.26, null], "900 K": [0.16, 0.17, 0.27, null]}, "seebeck_mass_in_electron_masses": {"300 K": [0.072, 0.094, null, null], "600 K": [0.089, 0.1, 0.18, null], "900 K": [0.11, 0.12, 0.2, null]}, "highest_power_factor_over_relaxation_time_1e10_W_per_m_K2_s": {"300 K": 0.9, "600 K": 2.7, "900 K": 7.3}, "doping_at_that_power_factor_per_cm3": {"300 K": 2e+18, "600 K": 1e+20, "900 K": 1e+20}, "seebeck_coefficient_at_that_power_factor_microvolt_per_K": {"300 K": -126, "600 K": -50, "900 K": -79}, "with_a_coefficient_of_at_least_100_microvolt_per_K": {"highest_power_factor_over_relaxation_time_1e10_W_per_m_K2_s": {"600 K": 2.6, "900 K": 5.1}, "doping_at_that_power_factor_per_cm3": {"600 K": 1e+19, "900 K": 4e+19}, "seebeck_coefficient_at_that_power_factor_microvolt_per_K": {"600 K": -100, "900 K": -100}}, "gap_of_these_bands_eV": 0.12}, "structure": {"cell": {"a": 8.322, "b": 8.426, "c": 7.347, "beta": 124.2}, "sites": [["Ag", "4b", 0, 0.2289, 0], ["Hg", "2a", 0.5324, 0, 0.4838], ["Sn", "2a", 1.0208, 0, 0.4839], ["Se", "2a", 0.6487, 0, 0.2159], ["Se", "4b", 0.1242, 0.2418, 0.7356], ["S", "2a", 0.146, 0, 0.2554]], "relaxed_in": "r²SCAN+rVV10", "starting_structure": "a calculated one from the Open Quantum Materials Database"}, "ground_state": {"method": "r²SCAN+rVV10", "program": "dft", "energy_above_hull_meV_per_atom": 24, "magnetic_order": "none"}, "notes_on_the_results": {"notes": ["The undoped crystal's own electrons and holes change the coefficient by 10 μV/K or more up to 10¹⁸ per cm³ at 600 K and up to 10¹⁹ at 900 K, and the second set's often at heavier doping and lower temperature too. Those values hang on the gap, and on giving electrons and holes the same relaxation time. r²SCAN usually makes a gap too narrow. HSE06 gives these bands a gap of 0.57 eV.", "The bands have a gap of 0.12 eV, against a gap of 0.14 eV without spin–orbit coupling. A narrow gap or an overlap can change much with the method, and these results with it.", "Within 0.3 eV of their bottom, the conduction bands have minima at Γ (one valley).", "A null Seebeck coefficient at one doping is where the Fermi level would lie over 0.5 eV beyond the gap, which wasn't calculated.", "The highest power factor is sought among the dopings of 10¹⁷ to 10²¹ per cm³ that give the coefficient the carriers' own sign, and leave the Fermi level within 0.5 eV of the gap. At 600 and 900 K it is still rising at one of those limits. At 600 and 900 K its coefficient is under 100 μV/K in size, so the carriers' own conduction of heat would leave a poor thermoelectric."]}, "run_times": {"this_property": ["r²SCAN single point, 2 runs (8 atoms): 13 s (45 k-points) and 33 s (180 k-points) on 4 vCPUs (AMD EPYC).", "r²SCAN single point with band energies (8 atoms, 120 k-points, bands at 172 k-points): 24 s on 16 vCPUs (AMD EPYC).", "r²SCAN single point with band energies (8 atoms, 120 k-points, bands at 5 k-points): 25 s on 4 vCPUs (AMD EPYC).", "r²SCAN+SOC single point with band energies, 4 runs (8 atoms, 100 k-points): from 34 s (bands at 42 k-points) to 93 s (bands at 186 k-points) on 16 vCPUs (AMD EPYC), summing to 4.2 min.", "BoltzTraP2, band interpolation and Boltzmann transport (8 atoms, 10 bands, 408 irreducible k-points): 23 s on 4 vCPUs (AMD EPYC).", "BoltzTraP2, band interpolation and search for valleys (8 atoms, 10 bands, 408 irreducible k-points): 23 s on 4 vCPUs (AMD EPYC).", "Together these used 81 vCPU-minutes."]}}